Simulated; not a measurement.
{"formula": "La3Ga5SnO14", "space_group": "P321", "property": "surface energy and band edges", "of": {"face": "(1 1 -2 1)", "terminations": ["half a plane of O, with O at 0.39 Å beneath it as cut", "half a plane of O, with O at 0.17 Å beneath it as cut"]}, "method": {"name": "r²SCAN on a slab", "program": "dft"}, "notes": ["The cut leaves half of one plane on each side, and a face that ends in a whole plane can have very different values.", "The cut breaks 8.4 La–O (2.44 to 2.92 Å), 4.2 Ga–O (1.84 to 1.87 Å) and 1.1 Sn–O (2.06 Å) bonds per nm², for the two new faces together.", "The slab's two sides differ, so its energy and stress are their means, and any pair of numbers is in the order of the terminations.", "The slab is bare and stoichiometric. A learned potential (PET-OMat) chose its cut.", "The values leave out spin–orbit coupling.", "The remaining notes are on the crystal's structure and ground state.", "The gap in r²SCAN is typically 20 to 30% too narrow, by our tests."], "caution": "Some of these results are doubtful; see the notes after them.", "values": {"mean_surface_energy_J_per_m2": null, "ionisation_energy_eV": null, "electron_affinity_eV": null}, "structure": {"cell": {"a": 8.281, "c": 5.167}, "sites": [["La", "3e", 0.4279, 0, 0], ["Ga", "2d", "1/3", "2/3", 0.4697], ["Ga", "3f", 0.7558, 0, 0.5], ["Sn", "1a", 0, 0, 0], ["O", "2d", "1/3", "2/3", 0.8191], ["O", "6g", 0.0828, 0.2266, 0.7585], ["O", "6g", 0.147, 0.6886, 0.3049]], "relaxed_in": "r²SCAN", "starting_structure": "a measured one from the Crystallography Open Database", "slab": {"atoms": 138, "thickness_A": 19.4, "surface_cell": {"a": 9.76, "b": 9.76, "gamma": 94.6}}}, "ground_state": {"method": "r²SCAN", "program": "dft", "energy_above_hull_meV_per_atom": 0, "magnetic_order": "none"}, "notes_on_the_results": {"notes": ["As cut, the slab has an electric field inside, from a polar cut or from charge that passes between its sides, and it wasn't relaxed. Another termination of this face needn't have one. Such a field tilts a slab's levels, and makes its energy depend on its thickness. So its figures are unreliable, and none is given as a value."], "on_the_method": {"known_error": "None applies, since it gives no value."}}, "run_times": {"this_property": ["The learned potential PET-OMat, first guess at the structure, which DFT may not use (23 atoms): 9 s on 4 vCPUs (AMD EPYC).", "The learned potential PET-OMat, screening and relaxations of candidate slabs, 4 runs: from 78 s (at most 128 atoms, 1 face) to 6.5 min (at most 128 atoms, 12 faces) on 16 vCPUs, summing to 13 min.", "r²SCAN single point, 18 runs: from 13 s (46 atoms, 6 k-points, cell with vacuum) to 10 min (138 atoms, 36 k-points, cell with vacuum) on 16 vCPUs (AMD EPYC), summing to 57 min.", "r²SCAN single point, 2 runs (23 atoms): 24 s (54 k-points) and 66 s (108 k-points) on 4 vCPUs (AMD EPYC).", "r²SCAN single point, 2 runs (23 atoms): 31 s (72 k-points) and 39 s (48 k-points) on 4 vCPUs.", "r²SCAN single point (92 atoms, 9 k-points, cell with vacuum): 72 s on 16 vCPUs (Intel Xeon).", "r²SCAN relaxation in a fixed cell (92 atoms, 4 k-points, cell with vacuum, 8 steps): 2.1 min on 16 vCPUs (AMD EPYC).", "r²SCAN relaxation in a fixed cell, 5 runs (cell with vacuum): from 46 s (69 atoms, 4 k-points, 7 steps) to 2.8 min (138 atoms, 4 k-points, 10 steps) on 16 vCPUs (AMD EPYC), summing to 7.4 min.", "r²SCAN single point with band energies, 3 runs (cell with vacuum): from 95 s (69 atoms, 12 k-points, bands at 29 k-points) to 4.6 min (138 atoms, 9 k-points, bands at 14 k-points) on 16 vCPUs (AMD EPYC), summing to 10 min.", "r²SCAN single point with band energies (23 atoms, 36 k-points, bands at 1 k-point): 13 s on 4 vCPUs (AMD EPYC).", "HSE06 single point with band energies (23 atoms, 36 k-points, bands at 1 k-point): 47 s on 16 vCPUs (AMD EPYC).", "HSE06 single point, 2 runs (cell with vacuum): 70 s (46 atoms, 6 k-points) and 3.9 min (92 atoms, 4 k-points) on 16 vCPUs (AMD EPYC).", "Together these used 26 vCPU-hours.", "These runs were for 5 cuts of its faces together."]}}